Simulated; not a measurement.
{"formula": "NiRhTe4", "space_group": "C2/m", "property": "orbital make-up of the electronic states", "method": {"name": "r²SCAN+rVV10, with Löwdin's projections of the states", "program": "our DFT code", "known_error": "In our tests on 61 crystals, our DFT code and VASP agreed within 0.05 eV on a centre and 1 point on a share nine times in ten, but another choice of orbitals often changes a share by 10 to 60% of itself, and typically moves a centre by 0.1 eV, or by 0.3 for an early metal's d and 0.7 for a metal's p."}, "notes": ["Our DFT code projects the states on free atoms' orbitals, made orthogonal by Löwdin's method, and our own script averages over energy, so counts and shares are approximate.", "A shell's centre is the mean energy of the middle 80% of its filled states, over all its element's atoms, and its marks are the means around their 10% and 90% points. Its count includes its share of the bonds, so a formally empty shell has one too.", "Energies are from the Fermi level, and states are counted down to −12 eV, or −17 for Te 5s and Te 5p. A shell may have gaps between its marks, so its centre is a mean and needn't be a level. Weight in a distant band can pull a mark far out, and the centre too.", "Densities of states are of both spins, and are converged to about 5%, except beside narrow peaks and in dips. Those at the Fermi level are averaged over about 0.1 eV, so beside a steep edge they take in its tail.", "The rest of the states lies in shells that aren't named, such as most elements' outer s, or in no orbital, as between the atoms. Most metals' empty p shells aren't projected on, so their neighbours' counts and shares take in part of that weight.", "These states are calculated without spin–orbit coupling, which would split Te 5p."], "structure": {"cell": {"a": 12.647, "b": 3.91, "c": 6.781, "beta": 122.86}, "sites": [["Ni", "2a", 0, 0, 0], ["Rh", "2d", 0, 0.5, 0.5], ["Te", "4i", 0.1253, 0, 0.4552], ["Te", "4i", 0.3786, 0, 0.0381]], "relaxed_in": "r²SCAN+rVV10", "starting_structure": "a calculated one, made by putting other elements into a structure from the Materials Project or the Crystallography Open Database and relaxing it with the learned potential PET-OMat"}, "values": {"filled_shells": {"Ni 3d": {"electrons_per_atom": 8.8, "centre_eV": -2.49, "lower_mark_eV": -3.9, "upper_mark_eV": -1.5}, "Rh 4d": {"electrons_per_atom": 8.4, "centre_eV": -2.77, "lower_mark_eV": -5.0, "upper_mark_eV": -1.2}, "Te 5s": {"electrons_per_atom": 1.9, "centre_eV": -11.66, "lower_mark_eV": -13.0, "upper_mark_eV": -7.4}, "Te 5p": {"electrons_per_atom": 4.1, "centre_eV": -3.44, "lower_mark_eV": -5.8, "upper_mark_eV": -0.8}}, "states_at_the_fermi_level_per_eV_per_atom": 0.37, "mean_states_per_eV_per_atom_in_ranges_from_the_fermi_level": {"−1.5 to 0 eV": 0.64, "−0.3 to 0 eV": 0.43, "0 to 0.3 eV": 0.37, "0 to 1.5 eV": 0.48}, "shares_at_the_fermi_level_percent": {"Te 5p": 70, "Ni 3d": 13, "Rh 4d": 10, "Te 5s": 3, "the rest": 4}, "states_at_the_fermi_level_per_eV_per_atom_of_its_element": {"Ni 3d": 0.29, "Rh 4d": 0.23, "Te 5s": 0.015, "Te 5p": 0.38}}, "ground_state": {"method": "r²SCAN+rVV10", "program": "our DFT code", "energy_above_hull_meV_per_atom": 9, "magnetic_order": "none"}, "notes_on_the_results": {"notes": ["Within 1.5 eV of the Fermi level the density of states, per eV and atom and averaged over about 0.1 eV, is highest (0.96) at the lower end of that range. Within 1.5 eV of the Fermi level it is lowest (0.36) at +0.05 eV."]}, "run_times": {"this_property": ["Our DFT code, r²SCAN+rVV10 single point with density of states (6 atoms, 11×11×11 k-mesh, 19×19×19 k-mesh for the density of states): 74 s on 16 vCPUs (AMD EPYC)."]}}